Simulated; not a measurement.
{"formula": "Y3Ru2Zn9", "space_group": "Immm", "property": "plasma frequency and Fermi velocity", "method": {"name": "r²SCAN", "program": "The DFT code and BoltzTraP2 26.3.1", "known_error": "In our tests on 28 metals, its plasma frequencies missed the measured ones by 13% in the median and were mostly too high, most of all in the magnets Fe and FeSn, at 1.7 and 2.6 times the measured."}, "notes": ["BoltzTraP2 interpolated the bands from 1031 irreducible k-points. The sums over the Fermi surface are at 300 K, without spin–orbit coupling. The plasma frequency is Drude's, unscreened. All electrons are taken to have one mean free path λ, which isn't calculated. Correlations that make electrons heavier are left out."], "structure": {"cell": {"a": 4.286, "b": 9.044, "c": 12.505}, "sites": [["Y", "2a", 0, 0, 0], ["Y", "4i", 0, 0, 0.3089], ["Ru", "4h", 0, 0.1826, 0.5], ["Zn", "2d", 0.5, 0, 0.5], ["Zn", "8l", 0, 0.2777, 0.1239], ["Zn", "8l", 0, 0.3594, 0.3393]], "relaxed_in": "r²SCAN", "starting_structure": "a calculated one from the Alexandria database"}, "values": {"plasma_frequency_eV": 3.45, "rms_fermi_velocity_1e5_m_per_s": 3.63, "resistivity_times_mean_free_path_1e-16_ohm_m2": 16.3, "lowest_plasma_frequency_eV": 2.44, "highest_plasma_frequency_eV": 4.27, "resistivity_times_mean_free_path_along_best_axis_1e-16_ohm_m2": 10.9, "resistivity_times_mean_free_path_along_worst_axis_1e-16_ohm_m2": 27.9}, "ground_state": {"method": "r²SCAN", "program": "dft", "energy_above_hull_meV_per_atom": 20, "magnetic_order": "none"}, "notes_on_the_results": {"notes": ["The plasma frequency is 4.27 eV along a, 3.39 along c and 2.44 along b, with a root mean square of 3.45. On their own k-mesh, these sums have 0.60 states per eV and atom at the Fermi level.", "The resistivity times λ is 10.9 × 10⁻¹⁶ Ω m² along a, 17.9 along c and 27.9 along b, with a harmonic mean of 16.3."]}, "run_times": {"this_property": ["r²SCAN single point with band energies, 7 runs (14 atoms, 288 k-points): from 11 s (bands at 64 k-points) to 49 s (bands at 1,031 k-points) on 16 vCPUs, summing to 3.4 min.", "BoltzTraP2, band interpolation and Boltzmann transport, 4 runs (14 atoms, 9 bands): from 4 s (64 irreducible k-points) to 10 s (1,031 irreducible k-points) on 4 vCPUs (AMD EPYC), summing to 24 s.", "Together these used 55 vCPU-minutes."]}}